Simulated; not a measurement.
{"formula": "La8Mg2Al", "space_group": "C2/m", "property": "optical response and colour of a metal", "method": {"name": "r²SCAN", "program": "dft", "known_error": "In our tests on 21 metals, its reflectance near 633 nm missed the measured one by 4 percentage points in the median, but by 19 to 28 in copper, TiN and AuAl₂, and in an earlier test by 38 in VN."}, "notes": ["The spectrum is that of independent particles, without local fields or spin–orbit coupling. The free electrons' damping isn't calculated, but taken as 0.1 eV. The transitions between bands are smeared by 0.1 eV, and their lifetimes, which would smooth peaks and dips, are left out.", "A reflectance is a flat surface's at normal incidence, and the colour is that of its mirror reflection in daylight. They and ε are means over polarisations. The film is free-standing and has that mean ε, and the sunlight is AM1.5G. The sphere is far smaller than the wavelength, and a value for a range is a mean over photon energy.", "r²SCAN misplaces the f levels of La, so the transitions from or to them are unreliable.", "The lowest plasmon is taken as the first energy at which ε₁ rises through zero with an ε₂ under 2, or under 5 if that zero is sharp. The strongest peak of energy loss can lie far higher. Over 8 eV ε₁ often grazes zero, so the plasmon can be many eV wide, and another zero could have counted. Its energy hasn't been tested against measurement."], "structure": {"cell": {"a": 17.216, "b": 5.554, "c": 9.027, "beta": 120.92}, "sites": [["La", "4i", 0.0868, 0, 0.4342], ["La", "4i", 0.1796, 0, 0.9531], ["La", "4i", 0.3688, 0, 0.821], ["La", "4i", 0.4275, 0, 0.2797], ["Mg", "4i", 0.2692, 0, 0.3883], ["Al", "2a", 0, 0, 0]], "relaxed_in": "r²SCAN", "starting_structure": "a calculated one from the Alexandria database"}, "values": {"unscreened_plasma_energy_of_free_electrons_eV": 2.38, "least_unscreened_plasma_energy_over_polarisations_eV": 2.06, "polarisation_of_plasmon_and_onset": "in the direction in which the crystal conducts best", "lowest_plasmon_eV": 10.46, "interband_onset_eV": null, "reflectance_percent": {"450 nm": 66, "550 nm": 68, "633 nm": 68, "650 nm": 67}, "permittivity_at_633_nm": {"ε1": -12, "ε2": 24}, "interband_ε2": {"0.5 eV": 93, "0.75 eV": 61, "1 eV": 46, "1.25 eV": 38, "1.5 eV": 33, "2 eV": 23, "3 eV": 8.6, "5 eV": 3.7}, "plasmonic_quality_−ε1/ε2_at_633_nm": 0.51, "colour_CIELAB": {"L*": 86, "a*": -1, "b*": 2, "C*": 2}, "sunlight_absorbed_by_an_opaque_piece_percent": 33, "daylight_through_a_10_nm_film_percent": 21, "width_of_hyperbolic_range_eV": 0.0, "absorption_of_a_small_sphere_in_water_um2_per_um3": {"400 to 700 nm": 16, "700 to 1350 nm": 4.0}, "mean_interband_ε2_from_800_to_2500_nm": 51}, "ground_state": {"method": "r²SCAN", "program": "dft", "energy_above_hull_meV_per_atom": 47, "magnetic_order": "none"}, "notes_on_the_results": {"notes": ["The free electrons' plasma energy is 2.38 eV (2.5 at 51° from a, 2.5 along b and 2.1 at 20° from c). The plasmon is given for light polarised in the direction in which the crystal conducts best. With the transitions between bands, the lowest plasmon lies at 10.46 eV, where that polarisation's ε₁ rises through zero and ε₂, with the free electrons' part, is 0.46.", "For light polarised in the direction in which the crystal conducts best, the ε₂ of the transitions between bands is already over 1 at 0.3 eV, the lowest energy that is looked at, so no onset is given. A clear window, in which it stays under 1 just above the plasmon, is looked for only where the plasmon lies under 5 eV.", "The absorption of a small sphere of it in water has no strong, clear peak between 0.5 and 5 eV, but rises to 140 μm² per μm³ by 5 eV. The sphere's plasmon needs ε₁ near −3.5 and a small ε₂.", "From 0.3 eV, the lowest energy that is looked at, to 0.43 eV, ε₁ is negative for one polarisation and positive for another. But to count as hyperbolic it has to be larger in size than ε₂ in both, and no such range is 0.05 eV wide. Within that stretch it comes nearest at 0.30 eV, where ε is −48 + 157i at 47° from a and 13 + 172i at 16° from c."]}, "run_times": {"this_property": ["r²SCAN single point with independent-particle optics (11 atoms, 200 k-points, 100-point k-mesh for the optics, 252 bands, k·p interpolation between the k-points): 1.9 min on 16 vCPUs (AMD EPYC)."]}}